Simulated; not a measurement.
{"formula": "SrMnGe", "space_group": "P4/nmm", "property": "core-level binding energy in X-ray photoemission", "of": {"line": "Ge 3d5/2"}, "method": {"name": "HSE06 without the valence electrons' spin–orbit coupling, with a core electron taken out of one atom in a supercell of 96 atoms, and the valence electrons relaxed (ΔSCF)", "program": "dft", "known_error": "In our tests without moments, this calculation in HSE06 put 15 measured lines of elements past Ti too low by 0.4 to 2.8 eV, so only differences between one element's crystals should be set against measurements."}, "notes": ["The spins were started in the crystal's antiferromagnetic order.", "Counted from the valence band's top, an energy tells as much of that top as of the atom's charge, and a spectrum that is counted from the Fermi level would lie higher.", "The energies are the calculation's own, with no measured line to set their scale. In the supercell, the DFT code's search for a lower state of the electrons was off. Satellites, vibrations and surfaces are left out.", "The remaining notes are on the crystal's structure and ground state.", "r²SCAN can choose the wrong magnetic order, or give one to a crystal that really has none."], "caution": "Some of these results are doubtful; see the notes after them.", "values": {"binding_energy_from_the_valence_band_top_eV": null, "counted_from": "the valence band's top"}, "structure": {"origin_choice": 2, "cell": {"a": 4.398, "c": 7.476}, "sites": [["Sr", "2c", 0.25, 0.25, 0.3294], ["Mn", "2a", 0.75, 0.25, 0], ["Ge", "2c", 0.25, 0.25, 0.7983]], "relaxed_in": "r²SCAN", "starting_structure": "a calculated one from the Materials Project"}, "ground_state": {"method": "r²SCAN", "program": "dft", "energy_above_hull_meV_per_atom": 0, "magnetic_order": "antiferromagnetic"}, "notes_on_the_results": {"notes": ["The hole leaves the supercell charged, and the permittivity with which that is corrected for couldn't be calculated. So the energies are too low, by up to about 1.5 eV in a supercell of the usual size, and aren't counted as this crystal's values. The range over the sites needs no such correction.", "These are the figures that aren't counted. Ge 30.86 eV. The same calculation in plain r²SCAN gives 31.12 eV. Part of that difference is the core's own, and alike in all of the element's crystals.", "The remaining notes are on the crystal's structure and ground state.", "Calculated moments can open a gap as narrow as this crystal's in one that is really a metal, as r²SCAN's do in TaSe₂, though a real gap may also be wider."]}, "run_times": {"this_property": ["HSE06 single point (12 atoms, 32 k-points, spin-polarised): 34 s on 16 vCPUs (AMD EPYC).", "PBEsol+U DFPT permittivity and Born charges with their ground state, stopped by an error (12 atoms, 128 k-points, spin-polarised): 19 s on 16 vCPUs (AMD EPYC).", "HSE06 ΔSCF core-level binding energy from a ground state and a core-hole run (96 atoms, 4 k-points, spin-polarised): 4.5 h on 32 vCPUs (Intel Xeon).", "r²SCAN single point (12 atoms, 32 k-points, spin-polarised): 11 s on 4 vCPUs (AMD EPYC).", "r²SCAN ΔSCF core-level binding energy from a ground state and a core-hole run (96 atoms, 4 k-points, spin-polarised): 9.2 min on 16 vCPUs (AMD EPYC).", "Together these used 146 vCPU-hours."]}}